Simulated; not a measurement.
{"material": "amorphous Si₈₀Ca₂₀ oxide", "family": "silicate glasses and oxynitrides", "design": {"base": "Si", "second": "Ca", "second_percent": 20, "third": null, "third_percent": 0, "fourth": null, "fourth_percent": 0, "nitrogen": 0}, "nominal_atomic_percent": {"Ca": 7.14, "O": 64.29, "Si": 28.57}, "method": "One cell of this glass, which learned potentials quenched from the melt and DFT then relaxed. One cell's values scatter about the glass's. Springs kept the hot anions from pairing. So fast a quench leaves more disorder than a real glass has, and the composition may really crystallise or unmix. VASP then calculated the cells in r²SCAN+rVV10 at one k-point, without spin. A cell counts as relaxed if no force is over 0.15 eV/Å. A learned potential proposes how the ions follow a strain or a field, and directions in which it slides are pinned. That can leave one cell's modulus a fifth too high. The moduli are Voigt's averages, an upper bound. Neighbours are counted within 1.32 times the cation's usual distance to its three nearest anions, and their means are over the cations. The mean bond length averages each kind of bond's median. The formation energy is from the elements' crystals and molecules, whose runs had their own cutoff and k-meshes, with no correction. The electrons' responses are plain r²SCAN's. The spectrum is of independent electrons on a finer mesh, with the empty bands raised by HSE06's shift. Tauc's line is fitted where α is 30,000 to 200,000 per cm, and no gap is given where it ends well below the cells' lowest transitions. The index is at 633 nm, from ε∞ in a finite field, with that spectrum's dispersion.", "check_against_measurements": {"summary": "Against measurements on dense films and bulk glasses of oxides and oxynitrides, this method's mean error, and its root-mean-square error in a change, were: density 1% low and 5% (45 cases); Young's modulus 18% low and 21% (29 cases); index 1% high and 3% (34 cases); dielectric constant κ 3% low and 37% (76 cases); Tauc gap 13% low and 23% (31 cases, and 1 with no value). Over amorphous materials of all sorts, they were 1% high and 2% for 50 bond lengths, and 1% high and 13% for 53 coordination numbers. No formation energy or thermal conductivity was compared.", "properties": {"density": {"bar": "met", "least_change_taken_as_resolved": "12%"}, "Young's modulus": {"bar": "missed, with an error in a change of 21% (23% among films), against a bar of 11% and 64% for predicting no change", "least_change_taken_as_resolved": "26%"}, "refractive index": {"bar": "missed, with an error in a change of 4.1% among films, against a bar of 3.5% and 19% for predicting no change", "least_change_taken_as_resolved": "7%"}, "dielectric constant κ": {"bar": "missed, with an error in a change of 37% (45% among films), against a bar of 15% and 90% for predicting no change", "least_change_taken_as_resolved": "57%"}, "Tauc gap": {"bar": "missed, with an error in a change of 23%, against a bar of 9% and 39% for predicting no change", "least_change_taken_as_resolved": "26%"}, "mean bond length": {"bar": "missed, with an error in a change of 2.7% among films, against a bar of 2% and 22% for predicting no change", "least_change_taken_as_resolved": "4%"}, "mean coordination number": {"bar": "missed, with an error in a change of 13% (15% among films), against a bar of 10% and 69% for predicting no change", "least_change_taken_as_resolved": "17%"}}}, "atoms_in_the_cell": {"Ca": 7, "O": 63, "Si": 28}, "density_g_per_cm3": 2.407, "youngs_modulus_gpa": 56.291, "mean_coordination": 4.229, "mean_bond_length_angstrom": 1.802, "formation_energy_ev_per_atom": -3.038, "static_dielectric_constant": 5.679, "refractive_index": 1.522, "tauc_gap_ev": 6.738, "bulk_modulus_gpa": 35.22, "shear_modulus_gpa": 22.815, "electronic_dielectric_constant": 2.288, "hse06_gap_between_levels_at_gamma_ev": 5.696, "failures": [], "structure_from_the_learned_potential": {"cubic_cell_side_angstrom": 11.296, "positions_angstrom": {"Ca": [[4.434, 9.246, 5.14], [8.445, 0.879, 9.578], [10.201, 2.122, 5.967], [11.077, 5.989, 8.764], [8.744, 1.373, 2.194], [4.276, 5.329, 4.351], [0.256, 5.042, 5.4]], "O": [[7.13, 0.066, 1.495], [1.955, 10.406, 0.931], [9.829, 0.675, 4.257], [5.138, 4.861, 9.132], [3.454, 6.302, 2.162], [5.771, 9.704, 3.17], [10.204, 4.449, 7.31], [5.529, 4.937, 2.011], [2.123, 8.617, 5.545], [11.097, 7.924, 4.491], [10.384, 7.204, 0.464], [7.47, 3.947, 0.486], [9.748, 10.785, 8.602], [10.844, 8.454, 9.453], [9.774, 3.793, 4.456], [1.094, 10.644, 8.957], [4.962, 0.824, 2.935], [8.907, 8.767, 5.611], [3.145, 3.894, 7.507], [4.384, 3.215, 4.116], [1.147, 2.74, 6.148], [4.55, 6.237, 11.145], [5.913, 0.434, 7.706], [1.923, 8.161, 2.969], [2.075, 5.791, 4.248], [5.855, 7.529, 1.681], [7.607, 4.802, 7.709], [0.649, 0.948, 10.919], [10.106, 4.588, 0.792], [5.316, 7.464, 4.253], [9.772, 9.495, 3.216], [7.87, 7.973, 3.37], [8.34, 8.22, 8.168], [6.532, 9.437, 6.63], [4.274, 9.71, 7.839], [8.106, 4.988, 2.681], [9.193, 2.142, 0.023], [11.035, 0.311, 2.065], [3.581, 1.432, 6.685], [5.911, 1.433, 5.264], [0.07, 9.239, 7.051], [5.241, 5.222, 6.544], [0.803, 5.567, 10.587], [3.441, 9.113, 10.382], [0.776, 5.908, 1.969], [4.634, 10.532, 0.906], [5.58, 2.881, 7.55], [2.166, 8.264, 8.183], [8.541, 8.75, 10.751], [7.078, 6.976, 6.33], [6.547, 9.694, 9.304], [3.13, 0.39, 10.271], [6.739, 7.014, 9.881], [9.139, 4.334, 9.699], [9.397, 6.39, 4.469], [6.736, 2.738, 2.866], [8.744, 2.329, 7.9], [0.82, 10.367, 4.076], [7.34, 4.71, 5.062], [10.732, 9.905, 0.261], [0.742, 6.623, 6.88], [4.473, 7.325, 8.74], [1.768, 1.906, 8.587]], "Si": [[6.937, 4.142, 1.998], [4.704, 4.216, 7.73], [6.306, 8.118, 3.143], [1.647, 0.707, 9.637], [10.151, 8.549, 10.94], [1.108, 8.785, 4.217], [11.231, 5.772, 0.582], [0.466, 11.053, 0.727], [11.011, 9.853, 8.512], [5.836, 10.154, 7.92], [8.928, 3.903, 8.112], [2.341, 2.477, 7.147], [3.537, 8.627, 8.858], [4.858, 6.295, 1.403], [9.39, 8.104, 4.16], [5.44, 2.116, 3.798], [1.23, 8.114, 6.874], [8.724, 4.955, 4.173], [9.031, 3.733, 11.22], [10.643, 10.834, 3.508], [5.268, 6.342, 9.733], [7.8, 8.353, 6.646], [6.883, 5.405, 6.424], [5.212, 1.556, 6.723], [1.984, 6.513, 2.832], [7.537, 8.385, 9.568], [5.718, 10.962, 2.059], [3.313, 10.444, 0.025]]}}, "structure_relaxed_by_dft": {"cubic_cell_side_angstrom": 11.269, "positions_angstrom": {"Ca": [[4.415, 9.231, 5.112], [8.436, 0.861, 9.579], [10.158, 2.101, 5.991], [11.041, 5.964, 8.735], [8.738, 1.398, 2.224], [4.265, 5.319, 4.342], [0.27, 4.984, 5.373]], "O": [[7.135, 0.093, 1.499], [1.966, 10.406, 0.946], [9.798, 0.673, 4.269], [5.131, 4.842, 9.103], [3.439, 6.292, 2.15], [5.769, 9.688, 3.158], [10.165, 4.417, 7.283], [5.508, 4.926, 2.015], [2.13, 8.586, 5.532], [11.081, 7.899, 4.477], [10.349, 7.182, 0.463], [7.448, 3.939, 0.485], [9.735, 10.773, 8.556], [10.822, 8.44, 9.429], [9.746, 3.755, 4.435], [1.104, 10.613, 8.922], [4.936, 0.827, 2.912], [8.896, 8.769, 5.594], [3.128, 3.888, 7.477], [4.37, 3.203, 4.146], [1.13, 2.736, 6.113], [4.537, 6.217, 11.112], [5.881, 0.44, 7.7], [1.926, 8.159, 2.953], [2.077, 5.792, 4.246], [5.849, 7.513, 1.667], [7.58, 4.813, 7.707], [0.645, 0.954, 10.883], [10.076, 4.57, 0.819], [5.301, 7.453, 4.235], [9.767, 9.47, 3.197], [7.864, 7.95, 3.354], [8.325, 8.202, 8.151], [6.508, 9.42, 6.62], [4.238, 9.697, 7.821], [8.082, 4.982, 2.68], [9.174, 2.129, 0.036], [11.013, 0.328, 2.071], [3.563, 1.427, 6.653], [5.904, 1.397, 5.24], [0.078, 9.203, 7.022], [5.221, 5.239, 6.526], [0.787, 5.535, 10.561], [3.415, 9.083, 10.362], [0.761, 5.906, 1.975], [4.649, 10.499, 0.89], [5.572, 2.888, 7.492], [2.155, 8.194, 8.172], [8.526, 8.754, 10.73], [7.076, 6.972, 6.289], [6.513, 9.66, 9.29], [3.134, 0.392, 10.235], [6.749, 6.979, 9.874], [9.124, 4.332, 9.688], [9.373, 6.368, 4.48], [6.716, 2.735, 2.874], [8.687, 2.32, 7.909], [0.822, 10.357, 4.089], [7.32, 4.683, 5.059], [10.726, 9.885, 0.272], [0.734, 6.576, 6.846], [4.498, 7.324, 8.712], [1.75, 1.907, 8.552]], "Si": [[6.915, 4.132, 1.998], [4.688, 4.213, 7.697], [6.301, 8.103, 3.128], [1.649, 0.709, 9.605], [10.134, 8.536, 10.921], [1.113, 8.772, 4.209], [11.197, 5.752, 0.587], [0.475, 11.046, 0.733], [10.992, 9.831, 8.478], [5.803, 10.133, 7.909], [8.888, 3.894, 8.105], [2.327, 2.471, 7.114], [3.52, 8.599, 8.838], [4.843, 6.285, 1.395], [9.378, 8.083, 4.151], [5.419, 2.104, 3.792], [1.229, 8.068, 6.85], [8.704, 4.934, 4.17], [9.013, 3.72, 11.204], [10.62, 10.816, 3.508], [5.271, 6.323, 9.707], [7.787, 8.35, 6.626], [6.867, 5.406, 6.41], [5.196, 1.55, 6.695], [1.976, 6.509, 2.827], [7.522, 8.365, 9.553], [5.718, 10.944, 2.048], [3.316, 10.425, 0.024]]}}, "run_times": ["melt and quench on the learned potential PET-MAD-S 1.6 (with VASP's single points, to correct its pressure), 6 runs (98 to 101 atoms): 5,686 to 7,205 s each on 4 vCPUs (AMD EPYC, Intel Xeon).", "r²SCAN+rVV10 relaxation in VASP, 6 runs (98 to 101 atoms): 302 to 748 s each on 16 vCPUs (AMD EPYC).", "r²SCAN response to a field in VASP, 4 runs (98 to 101 atoms): 1,607 to 2,098 s each on 16 vCPUs (AMD EPYC).", "r²SCAN+rVV10 force constants in VASP, 4 runs (98 to 101 atoms): 427 to 786 s each on 16 vCPUs (AMD EPYC, Intel Xeon).", "r²SCAN+rVV10 elastic constants in VASP, 6 runs (98 to 101 atoms): 879 to 1,283 s each on 16 vCPUs (AMD EPYC).", "HSE06 levels in VASP, 4 runs (98 to 101 atoms): 135 to 197 s each on 16 vCPUs (AMD EPYC, Intel Xeon).", "r²SCAN optical spectrum in VASP, 4 runs (98 to 101 atoms): 408 to 757 s each on 16 vCPUs (AMD EPYC, Intel Xeon).", "r²SCAN response to a field in VASP (again, by damped steps, as the Born charges had missed their sum rule) (98 atoms): 1,934 s on 16 vCPUs (AMD EPYC)."]}